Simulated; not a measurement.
{"formula": "GaTe", "space_group": "C2/m", "property": "the optical frequencies, with the atoms that move in each", "method": {"name": "lattice dynamics at Γ, starting from the crystal as relaxed in OFR2", "program": "VASP 6.6.1", "run_in": "OFR2", "as_run": ["VASP calculated the vibrations at Γ from displacements in OFR2, for the relaxed crystal."], "in_general": "The harmonic frequencies at the zone centre of the primitive cell are calculated in the ground state's own method and magnetic order, for a metal or an insulator. They leave out the longitudinal shift, anharmonicity and the rest of the zone, so they can't show that a crystal is stable. Against 15 or more crystals' measurements, r²SCAN's and HSE06's highest frequency was typically 2 or 3% off, more if soft. Our DFT code gives the force constants, or VASP the forces on displaced atoms, from which our own scripts take them. The scripts impose the crystal's symmetry and the acoustic sum rule, and find the modes."}, "notes": ["VASP calculated the vibrations at Γ from displacements in OFR2, for the relaxed crystal."], "values": {"lowest_optical_vibration_at_Γ_in_cm⁻¹": 39, "highest_vibration_at_Γ_without_the_longitudinal_shift_in_cm⁻¹": 283}, "structure": {"cell": {"a": 17.571, "b": 4.067, "c": 10.515, "beta": 105.35}, "sites": [["Ga", "4i", 0.0629, 0, 0.0827], ["Ga", "4i", 0.2604, 0, 0.6983], ["Ga", "4i", 0.3621, 0, 0.5826], ["Te", "4i", 0.0409, 0, 0.3256], ["Te", "4i", 0.3397, 0, 0.3244], ["Te", "4i", 0.3449, 0, 0.9479]], "relaxed_in": "OFR2", "starting_structure": "a measured one from the Crystallography Open Database"}, "notes_on_the_results": {"notes": ["Optical vibrations at Γ in cm⁻¹, each with the element that has the largest share of its kinetic energy: 39 (64% Te), 41 (65% Te), 41 (62% Te), 50 (64% Te), 51 (71% Te), 55 (62% Te), 62 (65% Te), 65 (64% Te), 67 (62% Te), 73 (64% Te), 89 (76% Te), 90 (63% Te), 107 (93% Te), 113 (92% Te), 114 (96% Te), 142 (51% Te), 152 (57% Te), 160 (57% Ga), 164 (65% Ga), 167 (63% Ga), 170 (63% Ga), 171 (64% Ga), 176 (64% Ga), 176 (64% Ga), 180 (71% Ga), 196 (72% Ga), 205 (70% Ga), 209 (76% Ga), 212 (73% Ga), 215 (80% Ga), 266 (96% Ga), 275 (95% Ga), 283 (94% Ga). In a polar crystal these are the transverse frequencies.", "Each element's frequency in cm⁻¹, if one of its atoms moved in every primitive cell, all in step, with the other atoms held, as a root mean square over sites and directions: Ga 177 and Te 116. The root mean square of all the frequencies at Γ, with the three acoustic ones as zero, is 149 cm⁻¹."]}, "run_times": {"this_calculation": ["VASP, OFR2 forces in one displaced cell for Γ phonons, 48 runs (12 atoms): from 2.3 min (60 k-points) to 21 min (288 k-points) on 16 vCPUs, summing to 6.9 h."]}}